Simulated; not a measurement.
{"material": "amorphous Si₀.₆Pr₀.₄O₁.₈ on GaN", "family": "amorphous insulators on GaN and silicon carbide", "design": {"channel": "GaN", "host": "Si", "guest": "Pr", "share": 0.4, "nitrogen": 0}, "what": "one cell of amorphous Si₀.₆Pr₀.₄O₁.₈", "formula": "Pr16O72Si24", "method": "Quenched from the melt with the learned potential PET-MAD, which also gave the vibrations, and relaxed with its cell in r²SCAN (our DFT code). The gap with vibrations is from one snapshot, so its difference from the gap at rest is noisy. A gap is at Γ. It passes over one filled level for every 20 anions, and up to as many empty ones that are spread over fewer than ten atoms. The optical permittivity is from r²SCAN in VASP.", "check_against_measurements": {"summary": "Barriers for holes were compared with 18 photoemission values from three groups, mostly of simple oxides on GaN. A change of insulator within one group's values was 0.63 eV off, against 1.03 eV for predicting no change, but among the metal oxides alone it was hardly better than predicting no change. Barriers for electrons failed the same check (1.6 eV off, no better than no change), and oxynitrides, the interface's own dipole and the other properties are unchecked.", "properties": {"barrier for holes": {"bar": "missed, with an error in a change of 0.63 eV, where 0.5 was allowed and predicting no change gives 1.03", "least_change_taken_as_resolved": "0.65 eV"}}, "failed": {"barrier for electrons": "an error in a change of 1.63 eV, against a bar of 0.50 and 1.60 for predicting no change"}}, "known_limit": "Against 12 measured cases on GaN and SiC, ten of this method's conduction edges were within about 0.8 eV, as often high as low. MgO's was about 3 eV too low, and that of an oxide of Al and Ti 1.5 eV too high. So a change in the barrier for electrons between insulators was no better than predicting none. Where our DFT code holds a lanthanide's 4f shell in the core, it uses pslibrary's PAW files with an added f projector. That projector was set by agreement with VASP, so a repeat in VASP isn't wholly independent.", "caveats": ["The learned potential treated Pr as La. DFT has Pr with its 4f shell in the core, so the edges leave out any 4f levels.", "By our own rule, a cell is partly crystallised if its cations' strongest Bragg peak is over half a perfect crystal's. Glassy ones have 0.15 to 0.4 of it, and some lie between.", "The hybrid's gaps of these glasses can miss those of real films by about 2 eV either way. Silica's is 9.9 eV against a measured 8.9 (Afanas'ev and Stesmans, 2000), and MgO's barriers on GaN are 2.3 eV for holes and 0.1 for electrons, against a measured 1.2 and 2.8 (Supardan and colleagues, 2019)."], "quench_ps": 14.1, "partly_crystallised": false, "density_g_cm3": 4.249, "optical_permittivity_zz": 2.979, "gap_ev": {"r2scan": 4.854, "hse06": 5.928, "dielectric_dependent_pbe0": 7.47, "dielectric_dependent_pbe0_with_vibrations": 7.073}, "cations": {"Pr": {"anions_around": 7.375, "median_bond_angstrom": 2.519}, "Si": {"anions_around": 4.0, "median_bond_angstrom": 1.63}}, "largest_force_left_ev_angstrom": 0.042, "structure_from_learned_potential": {"lattice_angstrom": [[11.866, 0.0, 0.0], [0.0, 11.866, 0.0], [0.0, 0.0, 11.866]], "sites_fractional": [["O", 0.5256, 0.8985, 0.8746], ["O", 0.3182, 0.9717, 0.5621], ["O", 0.3788, 0.8937, 0.2268], ["O", 0.4427, 0.8309, 0.4337], ["Si", 0.3471, 0.4773, 0.6835], ["Si", 0.759, 0.4339, 0.3782], ["Pr", 0.9289, 0.862, 0.8934], ["Si", 0.1594, 0.6207, 0.3009], ["O", 0.5801, 0.7271, 0.0755], ["O", 0.0916, 0.9838, 0.5494], ["O", 0.3908, 0.5964, 0.6387], ["Si", 0.5268, 0.5074, 0.8594], ["O", 0.4217, 0.5816, 0.1122], ["O", 0.1398, 0.6908, 0.6507], ["O", 0.4034, 0.3813, 0.211], ["Si", 0.9904, 0.9637, 0.6374], ["Pr", 0.3127, 0.7614, 0.581], ["O", 0.9103, 0.7804, 0.3326], ["O", 0.9579, 0.8273, 0.6327], ["Pr", 0.6311, 0.7334, 0.7661], ["O", 0.0045, 0.6973, 0.0567], ["Pr", 0.657, 0.0625, 0.8999], ["O", 0.3294, 0.8316, 0.7914], ["Si", 0.6785, 0.332, 0.9222], ["O", 0.4879, 0.6328, 0.8878], ["O", 0.6529, 0.253, 0.8168], ["Si", 0.0785, 0.7887, 0.123], ["O", 0.746, 0.7869, 0.9412], ["O", 0.9468, 0.6078, 0.5967], ["O", 0.2517, 0.5376, 0.2434], ["O", 0.7062, 0.16, 0.4569], ["O", 0.9316, 0.157, 0.1525], ["O", 0.6467, 0.1267, 0.2201], ["Pr", 0.803, 0.7285, 0.4852], ["O", 0.2271, 0.678, 0.9686], ["O", 0.2163, 0.4743, 0.7236], ["O", 0.2314, 0.0515, 0.165], ["O", 0.831, 0.388, 0.4827], ["O", 0.0194, 0.178, 0.409], ["Si", 0.3584, 0.1122, 0.8817], ["Si", 0.9438, 0.1238, 0.026], ["Si", 0.6321, 0.2663, 0.4919], ["O", 0.5031, 0.2111, 0.5037], ["Si", 0.9247, 0.3726, 0.9277], ["O", 0.2885, 0.0198, 0.9569], ["O", 0.6295, 0.3664, 0.3897], ["O", 0.646, 0.0682, 0.6771], ["O", 0.219, 0.1586, 0.501], ["Si", 0.3062, 0.0077, 0.2718], ["O", 0.4287, 0.4346, 0.7924], ["Si", 0.1844, 0.0098, 0.0454], ["Pr", 0.4888, 0.2516, 0.7065], ["Si", 0.5416, 0.6247, 0.1627], ["O", 0.874, 0.0297, 0.6037], ["O", 0.794, 0.4026, 0.8939], ["O", 0.9818, 0.8878, 0.1551], ["O", 0.5734, 0.4177, 0.9585], ["Si", 0.8725, 0.8556, 0.2309], ["Pr", 0.0911, 0.2111, 0.7779], ["O", 0.654, 0.9366, 0.0895], ["Si", 0.3285, 0.4794, 0.1457], ["Si", 0.4758, 0.8305, 0.3051], ["O", 0.2757, 0.2065, 0.8297], ["Pr", 0.8549, 0.1822, 0.3248], ["O", 0.3664, 0.3761, 0.5913], ["O", 0.7662, 0.5685, 0.3658], ["O", 0.7844, 0.7728, 0.1583], ["Si", 0.1079, 0.2442, 0.4818], ["O", 0.7969, 0.9685, 0.259], ["O", 0.6339, 0.5294, 0.1736], ["O", 0.4046, 0.0469, 0.7643], ["Si", 0.7489, 0.9818, 0.6469], ["Pr", 0.598, 0.3278, 0.1735], ["O", 0.5864, 0.9179, 0.2996], ["O", 0.0664, 0.2889, 0.604], ["Pr", 0.3705, 0.7729, 0.9832], ["O", 0.9966, 0.3934, 0.8133], ["O", 0.1688, 0.3515, 0.4214], ["O", 0.2581, 0.4426, 0.0388], ["Si", 0.0087, 0.703, 0.6767], ["Pr", 0.5275, 0.0003, 0.5059], ["Si", 0.2127, 0.0194, 0.4956], ["Pr", 0.7887, 0.4628, 0.6704], ["Pr", 0.1132, 0.5039, 0.5468], ["Pr", 0.1333, 0.5376, 0.9172], ["O", 0.725, 0.6421, 0.6297], ["O", 0.499, 0.8629, 0.6589], ["O", 0.8553, 0.0355, 0.9717], ["O", 0.7708, 0.9155, 0.7664], ["Pr", 0.8874, 0.5619, 0.1842], ["O", 0.3864, 0.1025, 0.3241], ["O", 0.9638, 0.4497, 0.0303], ["Si", 0.6655, 0.9959, 0.2164], ["O", 0.4737, 0.1553, 0.9357], ["O", 0.6355, 0.5218, 0.7809], ["O", 0.6997, 0.2507, 0.0275], ["O", 0.7055, 0.8986, 0.5465], ["Pr", 0.3562, 0.2971, 0.3957], ["O", 0.1591, 0.8744, 0.0464], ["O", 0.1524, 0.7389, 0.2257], ["O", 0.2016, 0.6418, 0.429], ["O", 0.0263, 0.0029, 0.7625], ["Si", 0.6911, 0.8041, 0.0614], ["O", 0.2138, 0.9709, 0.3669], ["O", 0.0751, 0.076, 0.997], ["Si", 0.4358, 0.9112, 0.7698], ["O", 0.9453, 0.235, 0.9403], ["O", 0.7992, 0.3774, 0.2579], ["O", 0.5113, 0.7038, 0.2716], ["O", 0.6445, 0.3337, 0.6087], ["O", 0.0365, 0.5606, 0.3017], ["O", 0.9773, 0.6906, 0.8077]]}, "structure_after_r2scan": {"lattice_angstrom": [[11.337, -0.159, -0.33], [-0.159, 11.524, 0.018], [-0.33, 0.018, 12.219]], "sites_fractional": [["O", 0.5035, 0.9111, 0.8728], ["O", 0.3145, 0.9481, 0.5389], ["O", 0.3693, 0.8809, 0.2547], ["O", 0.4736, 0.8072, 0.4455], ["Si", 0.3652, 0.4884, 0.6683], ["Si", 0.7842, 0.4365, 0.3659], ["Pr", 0.9285, 0.84, 0.8908], ["Si", 0.1627, 0.608, 0.286], ["O", 0.5626, 0.7484, 0.0844], ["O", 0.087, 0.9773, 0.5561], ["O", 0.4323, 0.6129, 0.6558], ["Si", 0.5216, 0.502, 0.871], ["O", 0.413, 0.5839, 0.1221], ["O", 0.1133, 0.6965, 0.6171], ["O", 0.4157, 0.3782, 0.2277], ["Si", 0.9869, 0.9531, 0.6411], ["Pr", 0.3071, 0.7473, 0.574], ["O", 0.8973, 0.8018, 0.368], ["O", 0.925, 0.8261, 0.616], ["Pr", 0.6066, 0.734, 0.7662], ["O", 0.9818, 0.7203, 0.0536], ["Pr", 0.6573, 0.0576, 0.9005], ["O", 0.3104, 0.8186, 0.7795], ["Si", 0.683, 0.331, 0.9392], ["O", 0.4792, 0.6273, 0.9017], ["O", 0.6924, 0.2768, 0.8206], ["Si", 0.077, 0.7951, 0.1269], ["O", 0.7332, 0.7947, 0.9524], ["O", 0.9119, 0.6004, 0.5763], ["O", 0.2342, 0.5066, 0.2288], ["O", 0.7294, 0.1542, 0.4602], ["O", 0.9367, 0.1601, 0.1531], ["O", 0.6431, 0.1385, 0.2347], ["Pr", 0.7486, 0.7299, 0.4748], ["O", 0.2026, 0.6499, 0.9361], ["O", 0.2248, 0.4952, 0.6756], ["O", 0.2499, 0.0529, 0.1653], ["O", 0.8875, 0.3868, 0.4462], ["O", 0.0301, 0.1568, 0.4249], ["Si", 0.3386, 0.125, 0.8613], ["Si", 0.9477, 0.1248, 0.0315], ["Si", 0.6586, 0.2645, 0.4914], ["O", 0.5214, 0.2156, 0.5073], ["Si", 0.9339, 0.3826, 0.944], ["O", 0.2988, 0.0308, 0.9578], ["O", 0.6545, 0.3619, 0.3881], ["O", 0.6416, 0.0825, 0.685], ["O", 0.2344, 0.1547, 0.5177], ["Si", 0.3026, 0.0045, 0.283], ["O", 0.4172, 0.433, 0.7926], ["Si", 0.1972, 0.0173, 0.0455], ["Pr", 0.5213, 0.2605, 0.7018], ["Si", 0.5441, 0.6319, 0.1611], ["O", 0.879, 0.0477, 0.6365], ["O", 0.7979, 0.4202, 0.967], ["O", 0.9997, 0.8886, 0.1916], ["O", 0.5653, 0.4069, 0.9658], ["Si", 0.8788, 0.8631, 0.2548], ["Pr", 0.0396, 0.1849, 0.7761], ["O", 0.6536, 0.9545, 0.0955], ["Si", 0.3329, 0.4638, 0.1484], ["Si", 0.4835, 0.82, 0.3174], ["O", 0.2326, 0.2124, 0.8336], ["Pr", 0.8698, 0.1909, 0.3237], ["O", 0.4042, 0.3906, 0.5833], ["O", 0.7694, 0.572, 0.3556], ["O", 0.785, 0.7824, 0.1698], ["Si", 0.1144, 0.2373, 0.501], ["O", 0.8065, 0.9849, 0.2632], ["O", 0.6466, 0.5423, 0.1526], ["O", 0.3586, 0.0477, 0.7487], ["Si", 0.7447, 0.9906, 0.6584], ["Pr", 0.604, 0.328, 0.1736], ["O", 0.5926, 0.9183, 0.3029], ["O", 0.0648, 0.2784, 0.6149], ["Pr", 0.3495, 0.7652, 0.967], ["O", 0.9706, 0.4003, 0.8174], ["O", 0.1713, 0.3475, 0.4363], ["O", 0.2901, 0.4081, 0.0347], ["Si", 0.981, 0.6996, 0.6539], ["Pr", 0.5205, 0.0039, 0.5067], ["Si", 0.2027, 0.0159, 0.491], ["Pr", 0.7953, 0.4841, 0.6967], ["Pr", 0.0748, 0.5095, 0.5035], ["Pr", 0.1843, 0.4754, 0.8826], ["O", 0.7047, 0.652, 0.6363], ["O", 0.4868, 0.8735, 0.6635], ["O", 0.862, 0.0287, 0.9688], ["O", 0.7579, 0.9143, 0.7716], ["Pr", 0.8787, 0.5583, 0.1525], ["O", 0.3923, 0.0965, 0.3437], ["O", 0.0132, 0.4575, 0.0292], ["Si", 0.6672, 0.0057, 0.2234], ["O", 0.471, 0.1769, 0.8833], ["O", 0.6375, 0.5212, 0.8025], ["O", 0.6824, 0.2276, 0.0272], ["O", 0.7002, 0.9144, 0.553], ["Pr", 0.3634, 0.2999, 0.4041], ["O", 0.1607, 0.8767, 0.0462], ["O", 0.1668, 0.7237, 0.2064], ["O", 0.2169, 0.6304, 0.4103], ["O", 0.0374, 0.9694, 0.767], ["Si", 0.688, 0.8176, 0.0704], ["O", 0.1908, 0.9832, 0.3601], ["O", 0.0828, 0.0853, 0.0016], ["Si", 0.4113, 0.9166, 0.7639], ["O", 0.9414, 0.2398, 0.9477], ["O", 0.8041, 0.3814, 0.2421], ["O", 0.5291, 0.6948, 0.2795], ["O", 0.6877, 0.3377, 0.6027], ["O", 0.0266, 0.5626, 0.294], ["O", 0.9449, 0.6777, 0.7782]]}, "run_times": ["r²SCAN and HSE06 on the channel's crystal in our DFT code (4 atoms): 11 s on 16 vCPUs (Intel Xeon).", "melt, quench and vibrations of the glass with PET-MAD, 6 runs (112 atoms): 1,250 to 3,687 s each on 4 vCPUs (AMD EPYC, Intel Xeon).", "r²SCAN relaxation of the glass in our DFT code, 6 runs (112 atoms): 266 to 708 s each on 16 vCPUs (Intel Xeon).", "levels of the glass in our DFT code, once with HSE06 and twice with dielectric-dependent PBE0, 6 runs (112 atoms): 241 to 460 s each on 16 vCPUs (AMD EPYC, Intel Xeon).", "melt and quench of the insulator on the channel with PET-MAD, 10 runs (289 atoms): 926 to 1,959 s each on 16 vCPUs (AMD EPYC, Intel Xeon).", "r²SCAN relaxation of the stack in our DFT code, 10 runs (379 atoms): 460 to 1,160 s each on 16 vCPUs (AMD EPYC, Intel Xeon)."]}